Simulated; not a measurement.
{"formula": "Cs3B6H12Se4Br", "space_group": "P6_3mc", "property": "point defect", "of": {"defect": "Ba on Cs's site"}, "method": {"name": "HSE06 supercell at one k-point, with the atoms held where r²SCAN left them after a search in PBEsol, and corrected for its size", "program": "VASP 6.6.1, with our DFT code for the band gap and the permittivities, and pydefect 0.10.1 for the correction"}, "notes": ["Charges from +1 to −1 were calculated, in a supercell of 104 atoms whose images lie 10.7 Å apart. There, at one mean-value k-point, away from Γ, VASP relaxed twelve defect structures with PBEsol, and then, with r²SCAN, the best at each charge that the defect held. A relaxation stops, often at its first step in the second functional, once it is predicted to gain under 4 meV more in the first or 8 meV in the second, and that gain is counted. One that runs out of steps may have up to 50 meV left. The size correction (after Kumagai and Oba) uses a static permittivity of 5.4 to 5.9 by axis.", "This Ba has its usual valence at a charge of +1, so at −1 the last electrons may be trapped on the host's atoms beside it. Only the nearest neighbours are listed, so longer bonds may be left out.", "The remaining notes are on the crystal's structure and ground state.", "The gap in r²SCAN is typically 20 to 30% too narrow, by our tests."], "caution": "Some of these results are doubtful; see the notes after them.", "values": {"host_band_gap_eV": 5.62, "stable_charges": [1, -1], "transition_levels": [{"charges": "+1/-1", "above_valence_band_eV": 4.34, "below_conduction_band_eV": 1.28}]}, "structure": {"cell": {"a": 10.721, "c": 8.887}, "sites": [["Cs", "6c", 0.1558, 0.8442, 0], ["B", "6c", 0.2308, 0.7692, 0.3657], ["B", "6c", 0.4363, 0.5637, 0.6689], ["H", "6c", 0.4338, 0.5662, 0.8046], ["H", "6c", 0.4963, 0.5037, 0.6174], ["H", "12d", 0.1076, 0.4044, 0.3236], ["Se", "2b", "1/3", "2/3", 0.2765], ["Se", "6c", 0.2258, 0.7742, 0.5969], ["Br", "2a", 0, 0, 0.254]], "relaxed_in": "r²SCAN", "starting_structure": "a calculated one from the Materials Project"}, "ground_state": {"method": "r²SCAN", "program": "our DFT code", "energy_above_hull_meV_per_atom": 0, "magnetic_order": "none"}, "notes_on_the_results": {"notes": ["VASP then ran HSE06 on three of the defect's structures and on the perfect cell, with the atoms held. Those are the states that were stable in r²SCAN or might become so, and the hybrid hasn't tested any other charge. The valence-band top is the perfect cell's highest level, moved by r²SCAN's step from its k-point to the true top, and the gap of 5.6 eV is HSE06's by our DFT code.", "As the Fermi level rises through the gap, the defect's charge goes from +1 to −1. (+1/−1) lies 4.34 eV above the valence-band top and 1.28 eV below the conduction-band bottom. It takes more than one electron at once (negative U), and there the charge 0 lies 0.23 eV higher.", "Counting from the valence-band top, the study from r²SCAN's energies, in the same gap, has (+1/−1) at 4.28 eV.", "At a charge of +1, it has 8 H at 2.87 to 3.63 Å, 2 Br at 3.20 to 3.23 Å, 1 B at 3.30 Å and 4 Se at 3.61 to 4.06 Å, where Cs had 8 H at 3.16 to 3.40 Å, 1 B at 3.54 Å, 2 Br at 3.63 to 3.67 Å and 4 Se at 3.81 to 4.11 Å. At a charge of −1, it has 4 H at 2.77 to 3.34 Å, 2 B at 2.87 to 3.56 Å, 2 Br at 3.32 Å and 3 Se at 3.50 to 3.98 Å, where Cs had 8 H at 3.16 to 3.40 Å, 1 B at 3.54 Å, 2 Br at 3.63 to 3.67 Å and 4 Se at 3.81 to 4.11 Å (of which 4 H are now 3.62 to 3.79 Å away and 1 Se is now 4.37 Å away), and lies 0.4 Å off the site, and one B atom has moved 1.2 Å towards the defect's site.", "HSE06 often makes so wide a gap too narrow, by a few tenths of an eV or, in the widest, by over 2 eV, so levels may lie further from one edge or both than is given, and one just inside the true gap may be missed."], "on_the_method": {"known_error": "Twenty donors' levels were 0.13 eV from measured ones on average, but the eight deeper than 0.1 eV were 0.3 off and the worst 1.2."}}, "run_times": {"this_property": ["Our DFT code, r²SCAN single point (52 atoms, 3×3×3 k-mesh): 54 s on 4 vCPUs (Intel Xeon).", "Our DFT code, HSE06 single point with band energies (52 atoms, 12 k-points, bands at 2 k-points): 2.2 min on 32 vCPUs (AMD EPYC).", "Our DFT code, r²SCAN single point with band energies (52 atoms, 36 k-points, bands at 4 k-points): 12 s on 16 vCPUs (AMD EPYC).", "Our DFT code, r²SCAN DFPT Γ-point phonons, permittivity and Born charges with their ground state (52 atoms, 3×3×3 k-mesh, further k-points of its own for the field's response): 4.3 min on 16 vCPUs (Intel Xeon).", "pydefect, finite-size charge corrections, 18 runs: 2 to 3 s each on 4 vCPUs, summing to 38 s.", "Its runs, timed or not, include those on the perfect crystal, and the semilocal search for the defect's structures."]}}